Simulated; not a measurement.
{"series": "Nb in place of Rh at the grain boundaries of RhAl (CsCl type)", "what_changes": "the boundary", "about": "These values are gathered from the members' own records, and the series may have further members that aren't given here. A pair of members is compared in the methods that have both. The methods disagree on it if two put it in opposite orders, each by more than any stated margin, and it's otherwise too close to tell if one is within that margin. Signs are counted likewise. A percentage is null where the mean size is within the margin. Agreement between methods doesn't show that they're right.", "quantities": [{"quantity": "segregation energy, in eV: the guest's lowest form at the boundary less its lowest in the bulk, so negative where it's bound", "methods_and_checks": ["r²SCAN relaxations, from a learned potential's search, with the other methods as single points on those structures, scaled to their own lattices. They're at 0 K, with one guest in a small periodic cell. A guest is kept to its named sort of site, in the bulk too, though it may prefer another. In our tests on 6 cases in conducting compounds, twice the area moved the lowest segregation energy by 0.03 eV on average (3% of the mean size, and at most 0.05 eV), and the change in the work of separation by 0.02 eV on average (2% of the mean size, and at most 0.03 eV). Harder searches on other potentials found a form over 0.05 eV lower, in the bulk or at the boundary, in 1 of 20 random cases, and on the faces in 1 of 20. The wider cells were of NiAl, RuAl and TiN, the searches were in those, ZrN and TaN, and neither had a silicide or an antisite. Too few measurements could be compared to pass or fail our segregation energies in conducting compounds. Against the only one, a loosely measured free energy in NiAl, r²SCAN bound the guest too strongly, by 438% of the measured size."], "members": [{"member": "Σ3 (112)[1-10] symmetric tilt boundary", "r²SCAN": -0.96, "PBEsol": -1.0, "RPBE": -0.91}, {"member": "Σ5 (310)[001] symmetric tilt boundary", "r²SCAN": -1.79, "PBEsol": -1.73, "RPBE": -1.58}, {"member": "Σ3 (111)[1-10] symmetric tilt boundary", "r²SCAN": -1.62, "PBEsol": -1.62, "RPBE": -1.48}], "agreement": {"margin": 0.05, "all methods": {"on_each_member's_sign": {"agree": 3, "disagree": 0}, "on_each_pair's_order": {"agree": 3, "disagree": 0}}, "PBEsol against r²SCAN": {"on_each_member's_sign": {"agree": 3, "disagree": 0}, "on_each_pair's_order": {"agree": 3, "disagree": 0}, "mean_difference": 0.00667, "mean_absolute_difference_as_percent_of_the_mean_size": 2.3, "mean_absolute_difference_in_changes_between_members_as_percent_of_their_mean_size": 12.0}, "RPBE against r²SCAN": {"on_each_member's_sign": {"agree": 3, "disagree": 0}, "on_each_pair's_order": {"agree": 3, "disagree": 0}, "mean_difference": 0.133, "mean_absolute_difference_as_percent_of_the_mean_size": 9.2, "mean_absolute_difference_in_changes_between_members_as_percent_of_their_mean_size": 19.3}}}, {"quantity": "change in the ideal work of separation, in eV for each guest, when the boundary is parted into two free faces, with the guest in its lowest form on or just under either face", "methods_and_checks": ["r²SCAN relaxations, from a learned potential's search, with the other methods as single points on those structures, scaled to their own lattices. They're at 0 K, with one guest in a small periodic cell. A guest is kept to its named sort of site, in the bulk too, though it may prefer another. In our tests on 6 cases in conducting compounds, twice the area moved the lowest segregation energy by 0.03 eV on average (3% of the mean size, and at most 0.05 eV), and the change in the work of separation by 0.02 eV on average (2% of the mean size, and at most 0.03 eV). Harder searches on other potentials found a form over 0.05 eV lower, in the bulk or at the boundary, in 1 of 20 random cases, and on the faces in 1 of 20. The wider cells were of NiAl, RuAl and TiN, the searches were in those, ZrN and TaN, and neither had a silicide or an antisite. Too few measurements could be compared to pass or fail our changes to cohesion in conducting compounds. r²SCAN had the right sign for 0 of 2 guests that mechanical tests find to strengthen NiAl's boundaries, or for 2 of 2 with the guest left where the cut finds it. No other compound was checked."], "members": [{"member": "Σ3 (112)[1-10] symmetric tilt boundary", "r²SCAN": 0.22, "PBEsol": 0.21, "RPBE": 0.33}, {"member": "Σ5 (310)[001] symmetric tilt boundary", "r²SCAN": 0.56, "PBEsol": 0.53, "RPBE": 0.6}, {"member": "Σ3 (111)[1-10] symmetric tilt boundary", "note": "Relaxed again without the guest, the host of the form that the cut leaves ends in another form, 0.24 eV below the clean parted cell in r²SCAN. The guest's energies there count from that host. If it takes that form only once the guest has gone, they're too high by as much. So its faces are metastable, and the value of a guest that disturbs them is unsure by up to about 0.3 eV. ", "r²SCAN": -0.16, "PBEsol": -0.2, "RPBE": -0.12}], "agreement": {"margin": 0.05, "all methods": {"on_each_member's_sign": {"agree": 3, "disagree": 0}, "on_each_pair's_order": {"agree": 3, "disagree": 0}}, "PBEsol against r²SCAN": {"on_each_member's_sign": {"agree": 3, "disagree": 0}, "on_each_pair's_order": {"agree": 3, "disagree": 0}, "mean_difference": -0.0267, "mean_absolute_difference_as_percent_of_the_mean_size": 8.5, "mean_absolute_difference_in_changes_between_members_as_percent_of_their_mean_size": 4.2}, "RPBE against r²SCAN": {"on_each_member's_sign": {"agree": 3, "disagree": 0}, "on_each_pair's_order": {"agree": 3, "disagree": 0}, "mean_difference": 0.0633, "mean_absolute_difference_as_percent_of_the_mean_size": 20.2, "mean_absolute_difference_in_changes_between_members_as_percent_of_their_mean_size": 9.7}}}]}